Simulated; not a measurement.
{"formula": "V5SiC2", "space_group": "I4/mcm", "property": "surface energy and work function", "of": {"face": "(0 0 1)", "terminations": ["Si, with 2 V at 1.22 Å beneath it as cut", "2 V, with VC2 at 1.39 Å beneath it as cut"]}, "method": {"name": "r²SCAN on a slab", "program": "dft", "known_error": "In our r²SCAN tests, work functions were 0.2 eV too low on average and up to 0.7 (37 faces of 16 crystals), and five elements' mean surface energies within 21% of measurement; compounds' are untested."}, "notes": ["The surface stress is rough: in our test on one face of a metal, it went from 0.8 to 1.9 N/m with the mesh and the thickness.", "The cut breaks 36.9 V–V (2.87 to 3.02 Å) and 30.8 V–Si (2.47 to 2.61 Å) bonds per nm², for the two new faces together.", "The slab's two sides differ, so its energy and stress are their means, and any pair of numbers is in the order of the terminations.", "The slab is bare and stoichiometric. A learned potential (PET-OMat) chose its cut and starting positions, from which r²SCAN relaxed it, with its middle held. A reconstruction may have been missed, and no other thickness was tried."], "structure": {"cell": {"a": 5.7, "c": 10.436}, "sites": [["V", "4c", 0, 0, 0], ["V", "16l", 0.1565, 0.6565, 0.1333], ["Si", "4a", 0, 0, 0.25], ["C", "8h", 0.3537, 0.8537, 0]], "relaxed_in": "r²SCAN", "starting_structure": "a calculated one from the Open Quantum Materials Database", "slab": {"atoms": 32, "thickness_A": 10.4, "surface_cell": {"a": 5.7, "b": 5.7, "gamma": 90.0}}}, "values": {"mean_surface_energy_J_per_m2": 3.28, "work_function_eV": [4.99, 4.34], "mean_tensile_surface_stress_averaged_over_directions_N_per_m": 1.8, "outer_atoms_move_out_from_slab_middle_A": [{"Si": 0.01}, {"V": -0.07}]}, "ground_state": {"method": "r²SCAN", "program": "dft", "energy_above_hull_meV_per_atom": 16, "magnetic_order": "none"}, "notes_on_the_results": {"notes": ["Another cut of this face gives 3.03 J/m²."]}, "run_times": {"this_property": ["The learned potential PET-OMat, first guess at the structure, which DFT may not use (16 atoms): 6 s on 4 vCPUs (Intel Xeon).", "The learned potential PET-OMat, screening and relaxations of candidate slabs, 3 runs (at most 112 atoms): from 49 s (1 face) to 4.0 min (13 faces) on 16 vCPUs (AMD EPYC), summing to 6.3 min.", "r²SCAN relaxation in a fixed cell, 5 runs (cell with vacuum): from 19 s (32 atoms, 49 k-points, 5 steps) to 3.9 min (96 atoms, 28 k-points, 7 steps) on 16 vCPUs (AMD EPYC), summing to 8.5 min.", "r²SCAN single point, 9 runs: from 20 s (32 atoms, 100 k-points, cell with vacuum) to 3.0 min (96 atoms, 50 k-points, cell with vacuum) on 16 vCPUs (AMD EPYC), summing to 11 min.", "Together these used 6.8 vCPU-hours.", "These runs were for 5 cuts of its faces together."]}}